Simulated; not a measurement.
{"series": "H₂O splitting across the bonds of amorphous SiOCN with 11% H", "what_changes": "the bond", "about": "These values are gathered from the members' own records, and the series may have further members that aren't given here. A pair of members is compared in the methods that have both. The methods disagree on it if two put it in opposite orders, each by more than any stated margin, and it's otherwise too close to tell if one is within that margin. Signs are counted likewise. A percentage is null where the mean size is within the margin. Agreement between methods doesn't show that they're right.", "quantities": [{"quantity": "the lowest top over the free gas, in eV", "methods_and_checks": ["Plane-wave PAW DFT in VASP 6.6.1, at Γ, in periodic amorphous cells with no surface, which a learned potential quenched or annealed and DFT relaxed. The learned potential PET-MAD searched the bonds, and r²SCAN+rVV10 repeated a few. The other methods are single points at its structures. A molecule H–Y splits across a bond M–X, to give M–Y and X–H. It reacts, with no second one to help it, and energies have no zero-point term. A top is a path's highest saddle, and its barrier counts from the lowest minimum found before it, inside the film. A lowest value is among the few bonds that DFT repeated, and a typical one is a mean over about three near the potential's median. Energies over the free gas include the strain of making room in a cell of fixed volume, which a surface would spare, and which can outweigh the bonds' own energies in a dense film or for a large molecule. At a metal, Y usually ends among several cations, of which M is only one and needn't be the nearest, so a film's different bonds can give much the same products. In a silicate X may have no second Si, so that the reaction there cuts no bridge between two Si. These reactions missed our thin check against measurements: the lowest energies of reaction were about 1.1 eV (530%) too low, the measured ones lay between our lowest and typical ones, and one of three orders was wrong. In small molecules all four functionals put such tops about 0.2 eV (15%) under CCSD(T)'s, so their agreement doesn't bound the error. A typical value is also unsure by about 0.2 eV (11 to 27%), from the choice of bonds. In films with a metal, a harder search moved values by up to 0.4 eV (about half their size), and a large molecule's typical ones by far more."], "members": [{"member": "Si–C", "r²SCAN+rVV10": 0.39, "r²SCAN": 0.6, "rev-vdW-DF2": 0.7, "PBE0-D3(BJ)": 0.41}, {"member": "Si–N", "note": "M and X stay bonded.", "r²SCAN+rVV10": 0.11, "r²SCAN": 0.33, "rev-vdW-DF2": 0.21, "PBE0-D3(BJ)": 0.21}, {"member": "Si–O", "r²SCAN+rVV10": 0.23, "r²SCAN": 0.43, "rev-vdW-DF2": 0.36, "PBE0-D3(BJ)": 0.32}], "agreement": {"margin": 0.1, "all methods": {"on_each_member's_sign": {"agree": 3, "disagree": 0}, "on_each_pair's_order": {"agree": 1, "disagree": 0, "too_close_to_tell": 2}}, "r²SCAN against r²SCAN+rVV10": {"on_each_member's_sign": {"agree": 3, "disagree": 0}, "on_each_pair's_order": {"agree": 2, "disagree": 0, "too_close_to_tell": 1}, "mean_difference": 0.21, "mean_absolute_difference_as_percent_of_the_mean_size": 86.3, "mean_absolute_difference_in_changes_between_members_as_percent_of_their_mean_size": 7.1}, "rev-vdW-DF2 against r²SCAN+rVV10": {"on_each_member's_sign": {"agree": 3, "disagree": 0}, "on_each_pair's_order": {"agree": 3, "disagree": 0}, "mean_difference": 0.18, "mean_absolute_difference_as_percent_of_the_mean_size": 74.0, "mean_absolute_difference_in_changes_between_members_as_percent_of_their_mean_size": 75.0}, "PBE0-D3(BJ) against r²SCAN+rVV10": {"on_each_member's_sign": {"agree": 3, "disagree": 0}, "on_each_pair's_order": {"agree": 2, "disagree": 0, "too_close_to_tell": 1}, "mean_difference": 0.07, "mean_absolute_difference_as_percent_of_the_mean_size": 28.8, "mean_absolute_difference_in_changes_between_members_as_percent_of_their_mean_size": 28.6}}}, {"quantity": "the barrier at the bond with the lowest top, in eV", "methods_and_checks": ["Plane-wave PAW DFT in VASP 6.6.1, at Γ, in periodic amorphous cells with no surface, which a learned potential quenched or annealed and DFT relaxed. The learned potential PET-MAD searched the bonds, and r²SCAN+rVV10 repeated a few. The other methods are single points at its structures. A molecule H–Y splits across a bond M–X, to give M–Y and X–H. It reacts, with no second one to help it, and energies have no zero-point term. A top is a path's highest saddle, and its barrier counts from the lowest minimum found before it, inside the film. A lowest value is among the few bonds that DFT repeated, and a typical one is a mean over about three near the potential's median. Energies over the free gas include the strain of making room in a cell of fixed volume, which a surface would spare, and which can outweigh the bonds' own energies in a dense film or for a large molecule. At a metal, Y usually ends among several cations, of which M is only one and needn't be the nearest, so a film's different bonds can give much the same products. In a silicate X may have no second Si, so that the reaction there cuts no bridge between two Si. These reactions missed our thin check against measurements: the lowest energies of reaction were about 1.1 eV (530%) too low, the measured ones lay between our lowest and typical ones, and one of three orders was wrong. In small molecules all four functionals put such tops about 0.2 eV (15%) under CCSD(T)'s, so their agreement doesn't bound the error. A typical value is also unsure by about 0.2 eV (11 to 27%), from the choice of bonds. In films with a metal, a harder search moved values by up to 0.4 eV (about half their size), and a large molecule's typical ones by far more."], "members": [{"member": "Si–C", "r²SCAN+rVV10": 1.2, "r²SCAN": 1.2, "rev-vdW-DF2": 1.43, "PBE0-D3(BJ)": 1.16}, {"member": "Si–N", "note": "M and X stay bonded.", "r²SCAN+rVV10": 0.91, "r²SCAN": 0.92, "rev-vdW-DF2": 0.94, "PBE0-D3(BJ)": 0.95}, {"member": "Si–O", "r²SCAN+rVV10": 0.88, "r²SCAN": 0.9, "rev-vdW-DF2": 0.97, "PBE0-D3(BJ)": 0.92}], "agreement": {"margin": 0.1, "all methods": {"on_each_member's_sign": {"agree": 3, "disagree": 0}, "on_each_pair's_order": {"agree": 2, "disagree": 0, "too_close_to_tell": 1}}, "r²SCAN against r²SCAN+rVV10": {"on_each_member's_sign": {"agree": 3, "disagree": 0}, "on_each_pair's_order": {"agree": 2, "disagree": 0, "too_close_to_tell": 1}, "mean_difference": 0.01, "mean_absolute_difference_as_percent_of_the_mean_size": 1.0, "mean_absolute_difference_in_changes_between_members_as_percent_of_their_mean_size": 6.3}, "rev-vdW-DF2 against r²SCAN+rVV10": {"on_each_member's_sign": {"agree": 3, "disagree": 0}, "on_each_pair's_order": {"agree": 2, "disagree": 0, "too_close_to_tell": 1}, "mean_difference": 0.117, "mean_absolute_difference_as_percent_of_the_mean_size": 11.7, "mean_absolute_difference_in_changes_between_members_as_percent_of_their_mean_size": 62.5}, "PBE0-D3(BJ) against r²SCAN+rVV10": {"on_each_member's_sign": {"agree": 3, "disagree": 0}, "on_each_pair's_order": {"agree": 2, "disagree": 0, "too_close_to_tell": 1}, "mean_difference": 0.0133, "mean_absolute_difference_as_percent_of_the_mean_size": 4.0, "mean_absolute_difference_in_changes_between_members_as_percent_of_their_mean_size": 25.0}}}, {"quantity": "the lowest energy of reaction, in eV", "methods_and_checks": ["Plane-wave PAW DFT in VASP 6.6.1, at Γ, in periodic amorphous cells with no surface, which a learned potential quenched or annealed and DFT relaxed. The learned potential PET-MAD searched the bonds, and r²SCAN+rVV10 repeated a few. The other methods are single points at its structures. A molecule H–Y splits across a bond M–X, to give M–Y and X–H. It reacts, with no second one to help it, and energies have no zero-point term. A top is a path's highest saddle, and its barrier counts from the lowest minimum found before it, inside the film. A lowest value is among the few bonds that DFT repeated, and a typical one is a mean over about three near the potential's median. Energies over the free gas include the strain of making room in a cell of fixed volume, which a surface would spare, and which can outweigh the bonds' own energies in a dense film or for a large molecule. At a metal, Y usually ends among several cations, of which M is only one and needn't be the nearest, so a film's different bonds can give much the same products. In a silicate X may have no second Si, so that the reaction there cuts no bridge between two Si. These reactions missed our thin check against measurements: the lowest energies of reaction were about 1.1 eV (530%) too low, the measured ones lay between our lowest and typical ones, and one of three orders was wrong. In small molecules all four functionals put such tops about 0.2 eV (15%) under CCSD(T)'s, so their agreement doesn't bound the error. A typical value is also unsure by about 0.2 eV (11 to 27%), from the choice of bonds. In films with a metal, a harder search moved values by up to 0.4 eV (about half their size), and a large molecule's typical ones by far more."], "members": [{"member": "Si–C", "r²SCAN+rVV10": -3.13, "r²SCAN": -2.96, "rev-vdW-DF2": -2.58, "PBE0-D3(BJ)": -3.19}, {"member": "Si–N", "r²SCAN+rVV10": -1.59, "r²SCAN": -1.4, "rev-vdW-DF2": -1.33, "PBE0-D3(BJ)": -1.47}, {"member": "Si–O", "r²SCAN+rVV10": -1.16, "r²SCAN": -0.97, "rev-vdW-DF2": -0.85, "PBE0-D3(BJ)": -1.18}], "agreement": {"margin": 0.1, "all methods": {"on_each_member's_sign": {"agree": 3, "disagree": 0}, "on_each_pair's_order": {"agree": 3, "disagree": 0}}, "r²SCAN against r²SCAN+rVV10": {"on_each_member's_sign": {"agree": 3, "disagree": 0}, "on_each_pair's_order": {"agree": 3, "disagree": 0}, "mean_difference": 0.183, "mean_absolute_difference_as_percent_of_the_mean_size": 9.4, "mean_absolute_difference_in_changes_between_members_as_percent_of_their_mean_size": 1.0}, "rev-vdW-DF2 against r²SCAN+rVV10": {"on_each_member's_sign": {"agree": 3, "disagree": 0}, "on_each_pair's_order": {"agree": 3, "disagree": 0}, "mean_difference": 0.373, "mean_absolute_difference_as_percent_of_the_mean_size": 19.0, "mean_absolute_difference_in_changes_between_members_as_percent_of_their_mean_size": 14.7}, "PBE0-D3(BJ) against r²SCAN+rVV10": {"on_each_member's_sign": {"agree": 3, "disagree": 0}, "on_each_pair's_order": {"agree": 3, "disagree": 0}, "mean_difference": 0.0133, "mean_absolute_difference_as_percent_of_the_mean_size": 3.4, "mean_absolute_difference_in_changes_between_members_as_percent_of_their_mean_size": 9.1}}}, {"quantity": "a typical top over the free gas, in eV", "methods_and_checks": ["Plane-wave PAW DFT in VASP 6.6.1, at Γ, in periodic amorphous cells with no surface, which a learned potential quenched or annealed and DFT relaxed. The learned potential PET-MAD searched the bonds, and r²SCAN+rVV10 repeated a few. The other methods are single points at its structures. A molecule H–Y splits across a bond M–X, to give M–Y and X–H. It reacts, with no second one to help it, and energies have no zero-point term. A top is a path's highest saddle, and its barrier counts from the lowest minimum found before it, inside the film. A lowest value is among the few bonds that DFT repeated, and a typical one is a mean over about three near the potential's median. Energies over the free gas include the strain of making room in a cell of fixed volume, which a surface would spare, and which can outweigh the bonds' own energies in a dense film or for a large molecule. At a metal, Y usually ends among several cations, of which M is only one and needn't be the nearest, so a film's different bonds can give much the same products. In a silicate X may have no second Si, so that the reaction there cuts no bridge between two Si. These reactions missed our thin check against measurements: the lowest energies of reaction were about 1.1 eV (530%) too low, the measured ones lay between our lowest and typical ones, and one of three orders was wrong. In small molecules all four functionals put such tops about 0.2 eV (15%) under CCSD(T)'s, so their agreement doesn't bound the error. A typical value is also unsure by about 0.2 eV (11 to 27%), from the choice of bonds. In films with a metal, a harder search moved values by up to 0.4 eV (about half their size), and a large molecule's typical ones by far more."], "members": [{"member": "Si–C", "note": "It's over 3 bonds.", "r²SCAN+rVV10": 1.6, "r²SCAN": 1.81, "rev-vdW-DF2": 1.68, "PBE0-D3(BJ)": 1.7}, {"member": "Si–N", "note": "It's over 3 bonds. M and X stay bonded at 2 of them. A doubt at one of them: With the gas taken from the path's start, the film relaxes to a form 0.10 eV over its first, so energies over the bare film may be too high by as much, and the barrier off by as much. A doubt at one of them: The path's own end is only 0.18 eV under its top, so the way on to the products' lowest form may pass higher.", "r²SCAN+rVV10": 1.39, "r²SCAN": 1.61, "rev-vdW-DF2": 1.39, "PBE0-D3(BJ)": 1.5}, {"member": "Si–O", "note": "It's over 3 bonds. M and X stay bonded at 3 of them.", "r²SCAN+rVV10": 1.45, "r²SCAN": 1.67, "rev-vdW-DF2": 1.47, "PBE0-D3(BJ)": 1.53}], "agreement": {"margin": 0.1, "all methods": {"on_each_member's_sign": {"agree": 3, "disagree": 0}, "on_each_pair's_order": {"agree": 2, "disagree": 0, "too_close_to_tell": 1}}, "r²SCAN against r²SCAN+rVV10": {"on_each_member's_sign": {"agree": 3, "disagree": 0}, "on_each_pair's_order": {"agree": 2, "disagree": 0, "too_close_to_tell": 1}, "mean_difference": 0.217, "mean_absolute_difference_as_percent_of_the_mean_size": 14.6, "mean_absolute_difference_in_changes_between_members_as_percent_of_their_mean_size": 4.8}, "rev-vdW-DF2 against r²SCAN+rVV10": {"on_each_member's_sign": {"agree": 3, "disagree": 0}, "on_each_pair's_order": {"agree": 2, "disagree": 0, "too_close_to_tell": 1}, "mean_difference": 0.0333, "mean_absolute_difference_as_percent_of_the_mean_size": 2.3, "mean_absolute_difference_in_changes_between_members_as_percent_of_their_mean_size": 38.1}, "PBE0-D3(BJ) against r²SCAN+rVV10": {"on_each_member's_sign": {"agree": 3, "disagree": 0}, "on_each_pair's_order": {"agree": 2, "disagree": 0, "too_close_to_tell": 1}, "mean_difference": 0.0967, "mean_absolute_difference_as_percent_of_the_mean_size": 6.5, "mean_absolute_difference_in_changes_between_members_as_percent_of_their_mean_size": 14.3}}}, {"quantity": "a typical barrier, in eV", "methods_and_checks": ["Plane-wave PAW DFT in VASP 6.6.1, at Γ, in periodic amorphous cells with no surface, which a learned potential quenched or annealed and DFT relaxed. The learned potential PET-MAD searched the bonds, and r²SCAN+rVV10 repeated a few. The other methods are single points at its structures. A molecule H–Y splits across a bond M–X, to give M–Y and X–H. It reacts, with no second one to help it, and energies have no zero-point term. A top is a path's highest saddle, and its barrier counts from the lowest minimum found before it, inside the film. A lowest value is among the few bonds that DFT repeated, and a typical one is a mean over about three near the potential's median. Energies over the free gas include the strain of making room in a cell of fixed volume, which a surface would spare, and which can outweigh the bonds' own energies in a dense film or for a large molecule. At a metal, Y usually ends among several cations, of which M is only one and needn't be the nearest, so a film's different bonds can give much the same products. In a silicate X may have no second Si, so that the reaction there cuts no bridge between two Si. These reactions missed our thin check against measurements: the lowest energies of reaction were about 1.1 eV (530%) too low, the measured ones lay between our lowest and typical ones, and one of three orders was wrong. In small molecules all four functionals put such tops about 0.2 eV (15%) under CCSD(T)'s, so their agreement doesn't bound the error. A typical value is also unsure by about 0.2 eV (11 to 27%), from the choice of bonds. In films with a metal, a harder search moved values by up to 0.4 eV (about half their size), and a large molecule's typical ones by far more."], "members": [{"member": "Si–C", "note": "It's over 3 bonds.", "r²SCAN+rVV10": 2.16, "r²SCAN": 2.16, "rev-vdW-DF2": 2.14, "PBE0-D3(BJ)": 2.17}, {"member": "Si–N", "note": "It's over 3 bonds. M and X stay bonded at 2 of them. A doubt at one of them: With the gas taken from the path's start, the film relaxes to a form 0.10 eV over its first, so energies over the bare film may be too high by as much, and the barrier off by as much. A doubt at one of them: The path's own end is only 0.18 eV under its top, so the way on to the products' lowest form may pass higher.", "r²SCAN+rVV10": 1.94, "r²SCAN": 1.96, "rev-vdW-DF2": 1.85, "PBE0-D3(BJ)": 1.97}, {"member": "Si–O", "note": "It's over 3 bonds. M and X stay bonded at 3 of them.", "r²SCAN+rVV10": 2.13, "r²SCAN": 2.15, "rev-vdW-DF2": 2.06, "PBE0-D3(BJ)": 2.13}], "agreement": {"margin": 0.1, "all methods": {"on_each_member's_sign": {"agree": 3, "disagree": 0}, "on_each_pair's_order": {"agree": 2, "disagree": 0, "too_close_to_tell": 1}}, "r²SCAN against r²SCAN+rVV10": {"on_each_member's_sign": {"agree": 3, "disagree": 0}, "on_each_pair's_order": {"agree": 2, "disagree": 0, "too_close_to_tell": 1}, "mean_difference": 0.0133, "mean_absolute_difference_as_percent_of_the_mean_size": 0.6, "mean_absolute_difference_in_changes_between_members_as_percent_of_their_mean_size": 9.1}, "rev-vdW-DF2 against r²SCAN+rVV10": {"on_each_member's_sign": {"agree": 3, "disagree": 0}, "on_each_pair's_order": {"agree": 2, "disagree": 0, "too_close_to_tell": 1}, "mean_difference": -0.06, "mean_absolute_difference_as_percent_of_the_mean_size": 2.9, "mean_absolute_difference_in_changes_between_members_as_percent_of_their_mean_size": 31.8}, "PBE0-D3(BJ) against r²SCAN+rVV10": {"on_each_member's_sign": {"agree": 3, "disagree": 0}, "on_each_pair's_order": {"agree": 2, "disagree": 0, "too_close_to_tell": 1}, "mean_difference": 0.0133, "mean_absolute_difference_as_percent_of_the_mean_size": 0.6, "mean_absolute_difference_in_changes_between_members_as_percent_of_their_mean_size": 13.6}}}, {"quantity": "a typical energy of reaction, in eV", "methods_and_checks": ["Plane-wave PAW DFT in VASP 6.6.1, at Γ, in periodic amorphous cells with no surface, which a learned potential quenched or annealed and DFT relaxed. The learned potential PET-MAD searched the bonds, and r²SCAN+rVV10 repeated a few. The other methods are single points at its structures. A molecule H–Y splits across a bond M–X, to give M–Y and X–H. It reacts, with no second one to help it, and energies have no zero-point term. A top is a path's highest saddle, and its barrier counts from the lowest minimum found before it, inside the film. A lowest value is among the few bonds that DFT repeated, and a typical one is a mean over about three near the potential's median. Energies over the free gas include the strain of making room in a cell of fixed volume, which a surface would spare, and which can outweigh the bonds' own energies in a dense film or for a large molecule. At a metal, Y usually ends among several cations, of which M is only one and needn't be the nearest, so a film's different bonds can give much the same products. In a silicate X may have no second Si, so that the reaction there cuts no bridge between two Si. These reactions missed our thin check against measurements: the lowest energies of reaction were about 1.1 eV (530%) too low, the measured ones lay between our lowest and typical ones, and one of three orders was wrong. In small molecules all four functionals put such tops about 0.2 eV (15%) under CCSD(T)'s, so their agreement doesn't bound the error. A typical value is also unsure by about 0.2 eV (11 to 27%), from the choice of bonds. In films with a metal, a harder search moved values by up to 0.4 eV (about half their size), and a large molecule's typical ones by far more."], "members": [{"member": "Si–C", "note": "It's over 3 bonds.", "r²SCAN+rVV10": -0.16, "r²SCAN": 0.04, "rev-vdW-DF2": 0.05, "PBE0-D3(BJ)": -0.1}, {"member": "Si–N", "note": "It's over 3 bonds. M and X stay bonded at 2 of them. A doubt at one of them: With the gas taken from the path's start, the film relaxes to a form 0.10 eV over its first, so energies over the bare film may be too high by as much, and the barrier off by as much.", "r²SCAN+rVV10": 0.72, "r²SCAN": 0.93, "rev-vdW-DF2": 0.8, "PBE0-D3(BJ)": 0.8}, {"member": "Si–O", "note": "It's over 3 bonds. M and X stay bonded at 3 of them.", "r²SCAN+rVV10": 0.92, "r²SCAN": 1.15, "rev-vdW-DF2": 0.98, "PBE0-D3(BJ)": 0.99}], "agreement": {"margin": 0.1, "all methods": {"on_each_member's_sign": {"agree": 2, "disagree": 0, "too_close_to_tell": 1}, "on_each_pair's_order": {"agree": 3, "disagree": 0}}, "r²SCAN against r²SCAN+rVV10": {"on_each_member's_sign": {"agree": 2, "disagree": 0, "too_close_to_tell": 1}, "on_each_pair's_order": {"agree": 3, "disagree": 0}, "mean_difference": 0.213, "mean_absolute_difference_as_percent_of_the_mean_size": 35.6, "mean_absolute_difference_in_changes_between_members_as_percent_of_their_mean_size": 2.8}, "rev-vdW-DF2 against r²SCAN+rVV10": {"on_each_member's_sign": {"agree": 2, "disagree": 0, "too_close_to_tell": 1}, "on_each_pair's_order": {"agree": 3, "disagree": 0}, "mean_difference": 0.117, "mean_absolute_difference_as_percent_of_the_mean_size": 19.4, "mean_absolute_difference_in_changes_between_members_as_percent_of_their_mean_size": 13.9}, "PBE0-D3(BJ) against r²SCAN+rVV10": {"on_each_member's_sign": {"agree": 2, "disagree": 0, "too_close_to_tell": 1}, "on_each_pair's_order": {"agree": 3, "disagree": 0}, "mean_difference": 0.07, "mean_absolute_difference_as_percent_of_the_mean_size": 11.7, "mean_absolute_difference_in_changes_between_members_as_percent_of_their_mean_size": 1.9}}}]}